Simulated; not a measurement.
{"formula": "TiAgZn6", "space_group": "Amm2", "property": "Bader charges", "method": {"name": "r²SCAN, with Bader's analysis of the density", "program": "our DFT code", "known_error": "In our tests on over 100 crystals, our DFT code's and VASP's mean charges of an element differed by 0.01 e in the median, and by about 0.3 e at most, in perchlorates, where our DFT code's match a calculation with all the electrons."}, "notes": ["Sites are numbered by element in the order of the structure's list, and are given only where an element's atoms differ by 0.05 e or more.", "A Bader charge is not an oxidation state: in a salt it's usually smaller, and in an alloy it also counts how the atoms share the space.", "Our own script averages the atoms' charges, and gives any maximum of the density on a bond between two like atoms of a non-metal or metalloid to those atoms.", "Electrons between the atoms, as in an electride, count as an atom's unless the density has a maximum there.", "The remaining notes are on the crystal's structure and ground state.", "r²SCAN can give a metal moments that are too large, or that the real one lacks, and can choose the wrong order."], "caution": "The crystal's structure or ground state is in some doubt; see the notes after the results.", "structure": {"cell": {"a": 4.209, "b": 6.173, "c": 9.15}, "sites": [["Ti", "2a", 0, 0, 0], ["Ag", "2b", 0.5, 0, 0.2594], ["Zn", "2a", 0, 0, 0.4545], ["Zn", "2b", 0.5, 0, 0.8123], ["Zn", "4d", 0, 0.2115, 0.7246], ["Zn", "4e", 0.5, 0.2182, 0.533]], "relaxed_in": "r²SCAN", "starting_structure": "a calculated one from the Alexandria database"}, "values": {"mean_charges_e": {"Ti": 1.22, "Ag": -0.3, "Zn": -0.15}, "charges_of_unlike_sites_e": {"Zn1": -0.03, "Zn2": -0.22, "Zn3": -0.17, "Zn4": -0.17}, "mean_basin_volumes_Å3": {"Ti": 11.6, "Ag": 18.0, "Zn": 14.9}}, "ground_state": {"method": "r²SCAN", "program": "our DFT code", "energy_above_hull_meV_per_atom": 45, "magnetic_order": "antiferromagnetic", "kind_of_order_is_decided_in_this_method": false}, "notes_on_the_results": {"notes": ["The remaining notes are on the crystal's structure and ground state.", "The magnetic order is undecided, since the lowest states are too close to rank with confidence."]}, "run_times": {"this_property": ["Our DFT code, r²SCAN single point with Bader charges (16 atoms, 360 k-points, spin-polarised): 62 s on 16 vCPUs (AMD EPYC)."]}}